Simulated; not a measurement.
{"material": "amorphous SiO₂/largely crystalline HfO₂ with an oxide layer of 75% Sn and 25% Nb", "family": "dipole layers between amorphous silica and largely crystalline hafnia", "design": {"dopant": "Sn", "codopant": "Nb", "share": 25}, "added_cations_1e14_per_cm2": {"Nb": 1.81, "Sn": 5.44}, "method": "Learned potentials made this structure. NEP89 quenched the two films, and PET-MAD relaxed them, and then, with every mass set to 25 u, melted the middle of the stack at 5000 K, held it at 3200 K for 4.5 ps, cooled it to 1400 K in 9 ps and then to 100 K, and relaxed it. r²SCAN at 500 eV (PAW, Γ point, dipole correction) then relaxed it for up to 12 steps, towards 0.12 eV/Å. Atoms tagged 0 stayed where the potentials put them, and those tagged 2 moved as one body. The undoped stacks' and crystalline oxides' values were calculated beforehand in the DFT code, with the same PAW files. A threshold shift is the vacuum step of a blank, which is the same stack with a layer of HfO₂, less this stack's.", "check_against_measurements": "This method missed its check: for six elements, differences between mean shifts were 0.32 V off, where 0.25 was allowed and predicting no change gives 0.44. That supports a large change's direction, and not its size. The other quantities are unchecked. No measured shift was compared for Nb. No measured shift was compared for Sn.", "limits": "There is no silicon channel, gate metal or fixed charge, and the layer was put at the interface by hand. The potentials have no explicit long-range electrostatics. PET-MAD's energies favour large dipoles more than r²SCAN's do, so it probably exaggerates differences between layers. The slab's free faces can set its gap. The melt's height is fixed by an assumed volume for each oxide, which the added thickness mostly repeats.", "note": "This is one small glass. Its step scatters from glass to glass by 0.6 to 1.2 V, depending on the layer, so only the mean of many is a prediction. A state's shares are as the DFT code divides it among the atoms, and another division would give other shares.", "zero_of_the_shifts": "The blank only adds HfO₂ to HfO₂, which should shift nothing, yet its vacuum step lies 0.26 ± 0.05 V from that of the stack with no layer, for an unknown cause. So the zero of these shifts is unsure by about that much, and those from the blank were mostly more negative than the measured ones. This layer's mean shift is negative from the blank and positive from the stack with no layer, so the calculation doesn't show which way it moves a threshold.", "threshold_shift_of_all_cells_V": {"mean": -0.129, "standard_error": 0.076, "cells": 112, "mean_from_the_stack_with_no_layer": 0.129}, "r2SCAN": {"vacuum_step_hafnia_less_silica_eV": -0.7, "slab_gap_eV": 3.256, "highest_filled_state_shares": {"O": 0.96, "Si": 0.0, "Hf": 0.01, "Sn": 0.02, "Nb": 0.01}, "lowest_empty_state_shares": {"O": 0.58, "Si": 0.03, "Hf": 0.04, "Sn": 0.33, "Nb": 0.01}, "threshold_shift_V": -1.091, "largest_force_left_eV_per_angstrom": 0.194, "dopants": {"Nb": {"effective_coordination_number": 3.74, "oxygen_bond_angstrom": 1.872, "share_of_its_oxygens_on_Si": 0.25, "share_of_its_oxygens_on_Hf": 0.25}, "Sn": {"effective_coordination_number": 5.24, "oxygen_bond_angstrom": 2.048, "share_of_its_oxygens_on_Si": 0.4, "share_of_its_oxygens_on_Hf": 0.4}}, "Si_O_Si_bridges": 41, "oxygens_on_one_Si": 13, "O_O_bonds": 0}, "structure_from_the_learned_potentials": {"cell_angstrom": [10.5, 10.5, 30.0], "elements": "O O Si O Si O Si O O O O Si O Si O O Si O O O O O O Si O O O O Si O O O Si Si Si O O Si O O Si O Si O O Si Si O O Si O Si Si O Si Si O O O O O O O O O O O Si O O Si Si Hf O O Hf O Hf Hf O O O O O O Hf O Hf O O O O O Hf Hf O Hf Hf O O Hf Hf O O Hf Hf Hf O O Hf O Hf O O O O O O Hf Hf O O O Hf O Hf O O O O O O O O O O O O Hf O O O Hf Hf Sn O O O Sn O O Sn O O Sn Sn O O Nb O O O Sn O O O O O Nb", "tags": "1110001100010010101011111100111101111010010011000101000010111001101101012222221122122222112122221221112112112121112222121212112111211111211211211111111111111111111111111", "positions_angstrom": [[4.604, 2.983, 9.63], [3.644, 5.361, 10.333], [0.498, 6.16, 11.168], [10.055, 2.446, 9.253], [4.059, 4.326, 6.303], [10.076, 6.903, 8.095], [3.345, 5.376, 11.954], [7.127, 2.447, 10.51], [9.13, 8.247, 6.216], [6.52, 6.773, 8.058], [8.006, 0.011, 6.148], [5.081, 9.421, 10.914], [5.602, 4.932, 6.237], [1.937, 6.441, 5.995], [1.094, 7.267, 10.076], [5.473, 0.71, 6.886], [7.647, 8.479, 11.728], [7.048, 4.171, 8.29], [7.004, 7.285, 12.559], [9.766, 10.467, 8.001], [9.068, 0.286, 10.389], [5.374, 8.14, 9.946], [4.878, 0.265, 9.979], [3.768, 1.372, 9.698], [2.663, 1.286, 10.847], [9.952, 6.674, 12.279], [3.003, 5.303, 5.457], [2.064, 6.485, 7.62], [9.411, 0.142, 11.952], [8.294, 3.732, 12.415], [1.938, 3.501, 9.484], [3.79, 3.924, 12.542], [3.913, 1.186, 6.73], [4.814, 7.147, 16.436], [6.443, 3.693, 9.757], [3.407, 7.267, 15.55], [1.754, 5.617, 12.048], [9.46, 9.825, 6.511], [6.334, 4.953, 10.729], [7.665, 1.368, 8.343], [1.809, 9.397, 6.253], [7.982, 7.905, 10.203], [6.841, 5.403, 7.235], [6.835, 9.361, 8.262], [8.956, 9.155, 12.4], [0.474, 3.386, 10.204], [6.793, 7.977, 9.117], [0.389, 10.054, 5.727], [3.007, 0.001, 6.02], [4.964, 3.401, 13.567], [3.948, 2.685, 6.011], [3.37, 4.177, 9.313], [1.074, 7.456, 8.456], [0.328, 6.162, 5.69], [9.141, 1.09, 9.017], [9.542, 6.713, 6.568], [2.354, 1.533, 13.513], [3.537, 4.511, 7.784], [6.511, 9.656, 11.669], [5.97, 2.338, 12.819], [10.384, 4.888, 10.33], [3.166, 1.264, 8.175], [1.465, 8.93, 7.815], [0.728, 2.756, 11.666], [3.826, 9.254, 11.893], [2.218, 7.992, 5.491], [0.497, 0.267, 12.194], [7.453, 2.39, 12.144], [8.254, 5.712, 6.455], [0.416, 5.567, 14.918], [6.946, 0.243, 7.392], [1.614, 1.455, 12.12], [9.873, 8.863, 24.105], [2.869, 2.366, 22.537], [8.118, 4.77, 24.532], [8.122, 0.956, 23.017], [9.868, 2.368, 22.534], [4.62, 0.956, 23.02], [4.426, 5.273, 19.099], [8.111, 1.183, 20.753], [2.87, 7.614, 22.52], [1.121, 10.008, 24.537], [9.985, 9.201, 18.665], [8.124, 10.012, 24.538], [9.872, 5.087, 22.718], [6.372, 8.865, 24.11], [6.37, 10.341, 22.728], [1.123, 6.202, 23.0], [6.713, 3.332, 18.581], [1.135, 3.724, 20.754], [4.618, 10.012, 24.543], [2.55, 9.1, 18.38], [9.876, 7.614, 22.518], [2.872, 3.619, 24.118], [6.371, 3.623, 24.113], [8.119, 2.326, 24.489], [2.967, 2.538, 20.414], [9.87, 3.62, 24.116], [9.873, 10.341, 22.722], [8.144, 9.034, 20.678], [6.475, 1.978, 17.084], [8.145, 5.066, 19.23], [4.622, 2.324, 24.494], [9.962, 1.186, 18.953], [6.518, 7.786, 20.294], [1.121, 0.955, 23.016], [9.861, 2.595, 20.426], [8.139, 5.797, 17.152], [1.121, 7.566, 24.476], [9.874, 7.918, 20.464], [1.122, 4.764, 24.534], [1.112, 5.109, 19.317], [9.925, 4.001, 18.886], [1.171, 9.04, 20.595], [6.371, 5.088, 22.712], [8.124, 7.572, 24.471], [6.366, 2.367, 22.533], [2.873, 5.084, 22.72], [2.898, 7.86, 20.346], [8.122, 6.205, 22.998], [1.083, 6.478, 20.867], [4.623, 4.768, 24.534], [9.853, 6.54, 18.915], [2.871, 8.863, 24.108], [1.147, 1.217, 20.868], [8.24, 10.439, 18.971], [1.117, 2.321, 24.49], [4.491, 6.517, 20.846], [8.226, 6.465, 20.851], [2.936, 1.048, 19.005], [6.373, 7.617, 22.519], [8.978, 7.944, 15.328], [7.94, 0.758, 17.13], [4.719, 8.932, 20.048], [7.542, 8.486, 18.342], [1.839, 0.247, 16.384], [4.625, 7.571, 24.471], [8.417, 1.209, 12.659], [6.321, 2.353, 20.42], [2.871, 10.339, 22.724], [4.736, 3.721, 20.392], [4.607, 1.299, 20.985], [4.622, 6.203, 22.999], [1.136, 0.025, 19.182], [7.291, 5.392, 12.502], [8.083, 3.698, 20.699], [2.748, 6.468, 18.924], [6.159, 0.734, 18.966], [2.143, 8.749, 16.275], [4.865, 8.465, 17.347], [2.758, 3.956, 18.838], [4.422, 10.165, 18.423], [4.089, 6.566, 12.713], [6.071, 7.009, 15.417], [9.172, 7.72, 17.299], [3.29, 1.059, 15.217], [8.299, 5.634, 14.308], [4.692, 0.918, 16.79], [7.076, 5.365, 15.645], [3.703, 9.646, 14.822], [6.942, 3.513, 15.896], [0.614, 7.598, 16.63], [3.364, 8.192, 13.513], [4.865, 5.663, 17.138], [5.869, 4.737, 13.842], [1.431, 8.232, 14.069], [4.39, 2.702, 14.901], [6.361, 6.084, 19.233], [10.314, 7.032, 14.289]]}, "structure_after_r2SCAN": {"cell_angstrom": [10.5, 10.5, 30.0], "elements": "O O Si O Si O Si O O O O Si O Si O O Si O O O O O O Si O O O O Si O O O Si Si Si O O Si O O Si O Si O O Si Si O O Si O Si Si O Si Si O O O O O O O O O O O Si O O Si Si Hf O O Hf O Hf Hf O O O O O O Hf O Hf O O O O O Hf Hf O Hf Hf O O Hf Hf O O Hf Hf Hf O O Hf O Hf O O O O O O Hf Hf O O O Hf O Hf O O O O O O O O O O O O Hf O O O Hf Hf Sn O O O Sn O O Sn O O Sn Sn O O Nb O O O Sn O O O O O Nb", "tags": "1110001100010010101011111100111101111010010011000101000010111001101101012222221122122222112122221221112112112121112222121212112111211111211211211111111111111111111111111", "positions_angstrom": [[4.638, 3.009, 9.629], [3.69, 5.412, 10.275], [0.522, 6.136, 11.104], [10.055, 2.446, 9.253], [4.059, 4.326, 6.303], [10.076, 6.903, 8.095], [3.393, 5.481, 11.897], [7.188, 2.493, 10.546], [9.13, 8.247, 6.216], [6.52, 6.773, 8.058], [8.006, 0.011, 6.148], [5.182, 9.513, 10.891], [5.602, 4.932, 6.237], [1.937, 6.441, 5.995], [1.118, 7.285, 10.068], [5.473, 0.71, 6.886], [7.74, 8.565, 11.663], [7.048, 4.171, 8.29], [7.059, 7.39, 12.486], [9.766, 10.467, 8.001], [9.139, 0.313, 10.404], [5.402, 8.179, 9.974], [4.934, 0.317, 9.915], [3.802, 1.411, 9.692], [2.746, 1.349, 10.89], [9.864, 6.575, 12.142], [3.003, 5.303, 5.457], [2.064, 6.485, 7.62], [9.506, 0.204, 11.967], [8.454, 3.814, 12.396], [1.981, 3.486, 9.466], [3.956, 4.085, 12.511], [3.913, 1.186, 6.73], [5.036, 7.427, 16.182], [6.51, 3.74, 9.788], [3.608, 7.44, 15.339], [1.775, 5.57, 11.971], [9.46, 9.825, 6.511], [6.468, 5.017, 10.732], [7.665, 1.368, 8.343], [1.809, 9.397, 6.253], [8.035, 7.945, 10.148], [6.841, 5.403, 7.235], [6.835, 9.361, 8.262], [9.057, 9.197, 12.371], [0.505, 3.393, 10.16], [6.793, 7.977, 9.117], [0.389, 10.054, 5.727], [3.007, 0.001, 6.02], [5.139, 3.661, 13.562], [3.948, 2.685, 6.011], [3.401, 4.191, 9.313], [1.074, 7.456, 8.456], [0.328, 6.162, 5.69], [9.141, 1.09, 9.017], [9.542, 6.713, 6.568], [2.405, 1.757, 13.546], [3.537, 4.511, 7.784], [6.642, 9.77, 11.569], [6.12, 2.509, 12.908], [10.422, 4.895, 10.215], [3.166, 1.264, 8.175], [1.465, 8.93, 7.815], [0.762, 2.812, 11.64], [3.981, 9.453, 11.934], [2.218, 7.992, 5.491], [0.584, 0.356, 12.235], [7.572, 2.49, 12.173], [8.254, 5.712, 6.455], [0.607, 5.886, 14.907], [6.946, 0.243, 7.392], [1.683, 1.562, 12.148], [10.271, 9.314, 23.988], [3.267, 2.817, 22.419], [8.516, 5.221, 24.415], [8.52, 1.407, 22.9], [10.266, 2.819, 22.416], [5.018, 1.407, 22.903], [4.827, 5.689, 19.001], [8.501, 1.622, 20.63], [3.268, 8.065, 22.403], [1.519, 10.459, 24.42], [10.357, 9.64, 18.528], [8.522, 10.463, 24.421], [10.27, 5.537, 22.6], [6.77, 9.316, 23.992], [6.768, 10.791, 22.611], [1.521, 6.652, 22.883], [7.054, 3.727, 18.455], [1.522, 4.185, 20.644], [5.016, 10.462, 24.426], [2.941, 9.502, 18.494], [10.274, 8.065, 22.4], [3.27, 4.07, 24.001], [6.769, 4.073, 23.996], [8.517, 2.777, 24.372], [3.36, 2.98, 20.314], [10.268, 4.071, 23.998], [10.271, 10.791, 22.604], [8.545, 9.475, 20.554], [6.794, 2.334, 16.969], [8.526, 5.494, 19.108], [5.02, 2.775, 24.376], [10.335, 1.636, 18.835], [6.944, 8.213, 20.178], [1.519, 1.406, 22.898], [10.245, 3.039, 20.312], [8.442, 6.183, 17.037], [1.519, 8.016, 24.359], [10.272, 8.371, 20.346], [1.52, 5.215, 24.416], [1.508, 5.525, 19.19], [10.31, 4.44, 18.778], [1.507, 9.503, 20.512], [6.769, 5.538, 22.595], [8.522, 8.023, 24.354], [6.764, 2.818, 22.416], [3.271, 5.535, 22.602], [3.24, 8.259, 20.252], [8.52, 6.656, 22.881], [1.498, 6.928, 20.728], [5.021, 5.219, 24.417], [10.243, 6.984, 18.766], [3.269, 9.313, 23.991], [1.539, 1.685, 20.73], [8.634, 10.883, 18.843], [1.515, 2.772, 24.373], [4.851, 6.935, 20.727], [8.631, 6.898, 20.717], [3.363, 1.485, 18.922], [6.771, 8.068, 22.402], [9.23, 8.257, 15.245], [8.312, 1.198, 17.011], [5.164, 9.308, 19.88], [7.899, 8.914, 18.217], [2.168, 0.593, 16.609], [5.023, 8.022, 24.354], [8.513, 1.279, 12.669], [6.712, 2.787, 20.307], [3.269, 10.79, 22.607], [5.127, 4.164, 20.3], [5.007, 1.73, 20.866], [5.02, 6.654, 22.882], [1.519, 0.492, 19.045], [7.562, 5.538, 12.431], [8.457, 4.136, 20.57], [3.145, 6.891, 18.771], [6.54, 1.144, 18.858], [2.668, 9.057, 16.46], [4.814, 8.802, 17.049], [3.155, 4.373, 18.733], [4.803, 10.594, 18.372], [4.077, 6.735, 12.581], [6.341, 7.397, 15.25], [9.576, 8.146, 17.175], [3.421, 1.364, 15.225], [8.518, 5.9, 14.238], [5.054, 1.148, 16.641], [7.305, 5.721, 15.607], [3.53, 9.898, 14.721], [7.19, 3.864, 15.795], [1.0, 8.104, 16.452], [3.336, 8.336, 13.423], [5.245, 6.009, 16.978], [6.065, 4.988, 13.78], [1.393, 8.213, 13.445], [4.504, 3.014, 14.906], [6.735, 6.511, 19.114], [10.397, 7.209, 14.111]]}, "run_times": ["melt and quench of 2 cells with the learned potential PET-MAD, 64 runs (169 atoms): 3,264 to 5,570 s each on 4 vCPUs (AMD EPYC, Intel Xeon).", "r²SCAN relaxation, 126 runs (169 atoms): 157 to 1,310 s each on 16 vCPUs (AMD EPYC, Intel Xeon).", "HSE06 single point, 3 runs (169 atoms): 434 to 859 s each on 16 vCPUs (AMD EPYC, Intel Xeon)."]}